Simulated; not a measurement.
{"formula": "Hf4Cu2Zn5", "space_group": "P2/m", "property": "relaxed structure and formation energy", "method": {"name": "r²SCAN", "program": "dft", "known_error": "On alloys and other crystals with few anions or none in our tests, it missed measured formation enthalpies by 0.05 eV per atom and volumes by 1.5% on average. Its competing phases and elements may have used any of our builds. Put on one zero, their energies agreed within 0.13 meV per atom in nine of ten, but about one magnetic run in fifty ended in another state."}, "notes": ["A learned potential took the relaxation's first steps, and DFT finished it. No distortion of lower symmetry was looked for, except any that an order of spins or orbitals brings, so the crystal may be unstable against one.", "The values with spin–orbit coupling rest on a further run, with no atom moved. All the others leave it out.", "The hull is built from a list of measured and predicted phases of these elements, in the same method. Most of those were relaxed by a learned potential and then loosely by DFT, which in a few left the potential's cell as it was.", "In our tests the cohesive energies of 22 transition metals missed by 0.4 eV per atom on average, and a compound carries its elements' errors in proportion.", "The states at the Fermi level are averaged over about 0.1 eV.", "A label such as Hf1 counts that element's sites, in the structure's order.", "The formation energy is relative to hcp Hf, fcc Cu and hcp Zn.", "Our list of phases has no other structure of this formula, so none was compared."], "structure": {"cell": {"a": 6.687, "b": 3.214, "c": 8.624, "beta": 93.81}, "sites": [["Hf", "2m", 0.2414, 0, 0.5589], ["Hf", "2m", 0.3303, 0, 0.1232], ["Cu", "2n", 0.4342, 0.5, 0.3634], ["Zn", "1b", 0, 0.5, 0], ["Zn", "2n", 0.0568, 0.5, 0.3032], ["Zn", "2n", 0.3086, 0.5, 0.8404]], "relaxed_in": "r²SCAN", "before_relaxation": {"source": "a calculated one from the Alexandria database", "space_group": "P2/m", "cell": {"a": 6.967, "b": 2.948, "c": 9.132, "beta": 94.07}, "sites": [["Hf", "2m", 0.2263, 0, 0.5497], ["Hf", "2m", 0.3488, 0, 0.118], ["Cu", "2n", 0.4437, 0.5, 0.3649], ["Zn", "1b", 0, 0.5, 0], ["Zn", "2n", 0.0655, 0.5, 0.2904], ["Zn", "2n", 0.2956, 0.5, 0.8339]]}}, "values": {"formation_energy_eV_per_atom": -0.142, "energy_above_hull_meV_per_atom": 121, "cohesive_energy_eV_per_atom": 3.83, "band_gap_eV": 0.0, "states_at_fermi_level_per_eV_per_atom": 0.64, "unenhanced_sommerfeld_coefficient_mJ_per_K2_per_mol_of_atoms": 1.51, "density_g_per_cm3": 10.49, "volume_Å3_per_atom": 16.81, "magnetic_order": "none", "formation_energy_with_spin_orbit_eV_per_atom": -0.143, "band_gap_with_spin_orbit_eV": 0.0, "states_at_fermi_level_with_spin_orbit_per_eV_per_atom": 0.64, "dimensions_of_bonding": 3, "is_polar": false, "nearest_neighbours_Å": {"Cu–Cu": 2.46, "Cu–Zn": 2.54, "Zn–Zn": 2.56, "Hf–Cu": 2.68}, "neighbours": {"Hf1": "4 Cu (2 at 2.72 and 2 at 2.75 Å), 6 Zn (2 at 2.88, 2 at 2.92 and 2 at 2.93 Å) and 3 Hf (2 at 3.21 and 1 at 3.32 Å)", "Hf2": "2 Cu at 2.68 Å, 8 Zn at 2.88 to 2.95 Å and 3 Hf at 3.21 Å", "Cu": "1 Cu at 2.46 Å, 2 Zn at 2.54 Å and 6 Hf (2 at 2.68, 2 at 2.72 and 2 at 2.75 Å)", "Zn1": "6 Zn (2 at 2.56, 2 at 2.62 and 2 at 3.21 Å) and 4 Hf at 2.88 Å", "Zn2": "1 Cu at 2.54 Å, 4 Zn (1 at 2.62, 1 at 2.66 and 2 at 3.21 Å) and 6 Hf (2 at 2.88, 2 at 2.93 and 2 at 2.95 Å)", "Zn3": "1 Cu at 2.54 Å, 4 Zn (1 at 2.56, 1 at 2.66 and 2 at 3.21 Å) and 6 Hf (2 at 2.90 and 4 at 2.92 Å)"}, "lowest_mixture_of_other_formulas": [{"formula": "HfCuZn", "space_group": "P-62m", "share_of_atoms": 0.545, "formation_energy_eV_per_atom": -0.256, "structure_is_from": "Alexandria"}, {"formula": "Hf6Zn7", "space_group": "R-3m", "share_of_atoms": 0.236, "formation_energy_eV_per_atom": -0.256, "structure_is_from": "OQMD"}, {"formula": "HfZn2", "space_group": "Fd-3m", "share_of_atoms": 0.218, "formation_energy_eV_per_atom": -0.288, "structure_is_from": "the Materials Project"}], "energy_above_that_mixture_meV_per_atom": 121}, "notes_on_the_results": {"notes": ["No lower state came from starting with parallel or opposed spins."]}, "run_times": {"relaxation_and_ground_state": ["The learned potential PET-MAD, first guess at the structure, which DFT may not use (11 atoms): 9 s on 4 vCPUs (AMD EPYC).", "r²SCAN single point, 6 runs (11 atoms): from 17 s (168 k-points, light settings) to 52 s (48 k-points, spin-polarised) on 4 vCPUs (Intel Xeon), summing to 2.6 min.", "r²SCAN single point, 9 runs: from 6 s (11 atoms, 168 k-points, spin-polarised, light settings) to 55 s (22 atoms, 100 k-points, spin-polarised, light settings) on 16 vCPUs, summing to 3.9 min.", "r²SCAN relaxation, 2 runs (11 atoms, 216 k-points): 27 s (4 steps) and 52 s (9 steps) on 16 vCPUs (Intel Xeon).", "r²SCAN single point with band energies (11 atoms, 240 k-points, bands at 344 k-points): 24 s on 16 vCPUs (Intel Xeon).", "r²SCAN single point with density of states (11 atoms, 120 k-points, 960-point k-mesh for the density of states): 28 s on 16 vCPUs (Intel Xeon).", "r²SCAN+SOC single point with density of states (11 atoms, 120 k-points, 960-point k-mesh for the density of states): 38 s on 16 vCPUs (AMD EPYC).", "Together these used 2.0 vCPU-hours."]}}